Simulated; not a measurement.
{"formula": "Cs3Ag3As2", "space_group": "R-3m", "property": "orbital make-up of the electronic states", "method": {"name": "r²SCAN+rVV10, with Löwdin's projections of the states", "program": "our DFT code", "known_error": "In our tests on 61 crystals, our DFT code and VASP agreed within 0.05 eV on a centre and 1 point on a share nine times in ten, but another choice of orbitals often changes a share by 10 to 60% of itself, and typically moves a centre by 0.1 eV, or by 0.3 for an early metal's d and 0.7 for a metal's p."}, "notes": ["Our DFT code projects the states on free atoms' orbitals, made orthogonal by Löwdin's method, and our own script averages over energy, so counts and shares are approximate.", "A shell's centre is the mean energy of the middle 80% of its filled states, over all its element's atoms, and its marks are the means around their 10% and 90% points. Its count includes its share of the bonds, so a formally empty shell has one too.", "Energies are from the valence-band top, and states are counted down to −12 eV, or −17 for Cs 5p, As 4s and As 4p. A shell may have gaps between its marks, so its centre is a mean and needn't be a level. Weight in a distant band can pull a mark far out, and the centre too.", "The shares of the highest filled and the lowest empty state are means over any states that are degenerate with them. Those within 0.3 eV can differ, since a flatter band nearby can outweigh that state.", "The empty d shell of Cs isn't projected on, so the other atoms' shares take in part of that weight.", "These states are calculated without spin–orbit coupling, which would split Cs 5p.", "The remaining notes are on the crystal's structure and ground state.", "The gap in r²SCAN+rVV10 is typically 20 to 30% too narrow, by our tests."], "caution": "Some of these results are doubtful; see the notes after them.", "structure": {"cell": {"a": 6.367, "c": 21.972}, "sites": [["Cs", "3a", 0, 0, 0], ["Cs", "6c", 0, 0, 0.4094], ["Ag", "9d", 0.5, 0, 0.5], ["As", "6c", 0, 0, 0.2463]], "relaxed_in": "r²SCAN+rVV10", "starting_structure": "a calculated one, made by putting other elements into a structure from the Materials Project or the Crystallography Open Database and relaxing it with the learned potential PET-OMat"}, "values": {"filled_shells": {"Cs 5p": {"electrons_per_atom": 6.0, "centre_eV": -9.13, "lower_mark_eV": -9.8, "upper_mark_eV": -8.6}, "Ag 4d": {"electrons_per_atom": 9.9, "centre_eV": -3.78, "lower_mark_eV": -4.5, "upper_mark_eV": -3.0}, "As 4s": {"electrons_per_atom": 1.8, "centre_eV": -9.67, "lower_mark_eV": -10.4, "upper_mark_eV": -5.5}, "As 4p": {"electrons_per_atom": 4.4, "centre_eV": -1.16, "lower_mark_eV": -4.3, "upper_mark_eV": -0.2}}, "shares_within_0.3_eV_of_the_valence_band_top_percent": {"As 4p": 76, "Ag 4d": 12, "the rest": 13}, "shares_within_0.3_eV_of_the_conduction_band_bottom_percent": {"As 4p": 9, "As 4s": 2, "Ag 4d": 1, "the rest": 89}, "shares_of_the_highest_filled_state_percent": {"As 4p": 86, "Ag 4d": 9, "the rest": 5}, "shares_of_the_lowest_empty_state_percent": {"As 4p": 14, "As 4s": 3, "the rest": 83}}, "ground_state": {"method": "r²SCAN+rVV10", "program": "our DFT code", "energy_above_hull_meV_per_atom": 0, "magnetic_order": "none"}, "notes_on_the_results": {"notes": ["The highest energy at which Cs 5p holds most of the states is −8.46 eV, and the next band begins 3.55 eV above that.", "The rest of the states lies in shells that aren't named, such as most elements' outer s, or in no orbital, as between the atoms. At the conduction-band bottom it is so large that the named shells are a poor description. Most metals' empty p shells aren't projected on, so their neighbours' counts and shares take in part of that weight."]}, "run_times": {"this_property": ["Our DFT code, r²SCAN+rVV10 single point with density of states (8 atoms, 5×5×5 k-mesh, 11×11×11 k-mesh for the density of states): 28 s on 16 vCPUs (Intel Xeon)."]}}